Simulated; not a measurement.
{"formula": "CrTaO4", "space_group": "I4_1md", "property": "piezoelectric response", "method": {"name": "r²SCAN+U (U = 1 eV on Cr), from the Berry phases and stresses of strained cells, the Born charges and the vibrations at Γ, at 0 K, with those charges from Berry phases, and with the electronic permittivity in HSE06, in its magnetic order and averaged over that order's domains", "program": "dft", "known_error": "In our tests of r²SCAN on three crystals like wurtzite, d₃₃ was 2 to 20% from the measured one, and a soft crystal's coefficients, or those whose electrons' and atoms' parts largely cancel, can be much further off; none of those tests was on a magnet."}, "notes": ["Perturbation theory here doesn't take r²SCAN with spin, so the electronic permittivity, on which k² and g rest in part, is HSE06's. In our tests HSE06's electronic permittivity was 5% below the measured one in MnO, and 7 to 25% below PBEsol+U's in four oxides.", "The coefficients are the independent ones of one structural domain, in Voigt's notation, with x along a and y in the plane of a and b. e is for a held strain, and d for a free crystal. Both change sign in the inverted crystal.", "The values leave out spin–orbit coupling.", "The remaining notes are on the crystal's structure and ground state.", "In our tests on oxides, the gap in r²SCAN with a U missed measured ones by 0.5 eV on average, and was about as often too wide as too narrow.", "r²SCAN+U can choose the wrong magnetic order, or give one to a crystal that really has none."], "caution": "Some of these results are doubtful; see the notes after them.", "values": {"largest_longitudinal_e_C_per_m2": 0.41, "largest_longitudinal_d_pC_per_N": 1.6, "largest_shear_d_pC_per_N": 4.0, "size_of_hydrostatic_d_pC_per_N": 0.1, "largest_longitudinal_g_mV_m_per_N": 7.8, "largest_thickness_coupling_k2_percent": 0.2, "largest_shear_thickness_coupling_k2_percent": 0.7, "largest_clamped_film_e31f_C_per_m2": 0.46, "largest_harvesting_figure_GPa": 0.95, "e_C_per_m2": {"e15": -0.48, "e31": 0.17, "e33": -0.36}, "d_pC_per_N": {"d15": -4.0, "d31": 0.7, "d33": -1.3}, "elastic_constants_GPa": {"C11": 491, "C12": 28.6, "C13": 156, "C33": 453, "C44": 119, "C66": 45.9}}, "structure": {"cell": {"a": 6.583, "c": 6.034}, "sites": [["Cr", "4a", 0, 0, 0], ["Ta", "4a", 0, 0, 0.4897], ["O", "8b", 0, 0.1958, 0.7503], ["O", "8b", 0, 0.1982, 0.2559]], "relaxed_in": "r²SCAN+U (U = 1 eV on Cr)", "starting_structure": "a calculated one from the Materials Project"}, "ground_state": {"method": "r²SCAN+U", "program": "dft", "energy_above_hull_meV_per_atom": 0, "magnetic_order": "antiferromagnetic"}, "notes_on_the_results": {"notes": ["The longitudinal e is largest in size along any direction 38° from c, at −0.41 C/m². Of that, −0.02 comes from the electrons with the atoms held, and −0.39 from the atoms' shifts, to which the vibration at 630 cm⁻¹ (95% O, by kinetic energy) gives −0.28.", "A plate's most nearly longitudinal thickness vibration has a coupling k² of up to 0.2%, with the plate's normal along (x, y, z) = (0.48, 0.48, 0.74). Along it, the static permittivity with the cell held is 24.3, and the stiffness against stretching is 394 GPa. A shear thickness vibration's k² is up to 0.7%, with the normal along any direction normal to c. Its motion is along (x, y, z) = (0.00, 0.00, 1.00) if the normal lies along x, with an e of 0.48 C/m² in size and a stiffness at zero field of 119 GPa. The static permittivity along that normal is 29.9.", "In a film that its substrate holds in the plane, the transverse coefficient e₃₁,f, which is the charge on its faces for a stretch in the plane, is up to 0.46 C/m² in size, with the film's normal along (x, y, z) = (0.53, 0.53, 0.66). With that normal, e₃₁,f is +0.46 C/m² for a stretch along (x, y, z) = (−0.46, −0.46, 0.75), against +0.23 for one across that. Of the +0.46, +0.01 comes from the electrons with the atoms held, and +0.45 from the atoms' shifts, to which the vibration at 630 cm⁻¹ (95% O, by kinetic energy) gives +0.49. The harvesting figure e₃₁,f²/ε is up to 0.95 GPa, with the normal along (x, y, z) = (0.50, 0.50, 0.70), where the film's relative permittivity is 25.0.", "In size, the largest longitudinal d is 1.6 pC/N, along any direction 42° from c. The largest voltage coefficient g of a plate with electrodes on its faces, which is d over the free crystal's permittivity, both along its normal, is 7.8 mV m/N, along any direction 30° from c. The largest shear coefficient of any cut is 4.0 pC/N in size, with the field along any direction normal to c, and the shear in a plane that contains the field. The hydrostatic coefficient, which is the polarisation that an equal pressure on all sides gives, is 0.1 pC/N in size. For a field along the polar axis, in whichever sense gives the larger result, the least of the three principal strain coefficients is −0.7 pC/N. That is no further from zero than its error of 0.8 pC/N, so its sign isn't settled.", "For comparison, the crystal was relaxed again and calculated wholly in PBEsol, with a U of 2.8 eV on Cr. Its volume there is 0.5% smaller. Its gap on the k-mesh is then 2.27 eV. That gives a largest longitudinal e of 0.40 C/m² and d of 1.9 pC/N. That relaxation, and any run in PBEsol with phonons or Berry phases, count in this record's times, but not in its values.", "The remaining notes are on the crystal's structure and ground state.", "Only estimates put some other structures of this formula higher, so one may still be lower. They rest partly on a stored DFT result in the DFT code's r²SCAN+U+rVV10, shifted by a fit to the scale of the DFT code's r²SCAN+U, and partly on a structure that a learned potential relaxed, and DFT didn't."]}, "run_times": {"this_property": ["r²SCAN+U finite-difference Γ-point phonons with their ground state (24 atoms, 63 k-points, spin-polarised): 9.2 min on 16 vCPUs (AMD EPYC).", "r²SCAN+U single point with Berry-phase polarisation, 54 runs (24 atoms, spin-polarised): from 11 s (75 k-points) to 98 s (144 k-points) on 16 vCPUs, summing to 36 min.", "HSE06 single point (24 atoms, 18 k-points, spin-polarised): 29 s on 16 vCPUs (AMD EPYC).", "HSE06 DFPT permittivity and Born charges with their ground state (24 atoms, 18 k-points, further k-points of its own for the field's response, spin-polarised): 3.4 min on 32 vCPUs (AMD EPYC).", "PBEsol+U single point (24 atoms, 32 k-points, spin-polarised): 14 s on 4 vCPUs (AMD EPYC).", "PBEsol+U single point (24 atoms, 144 k-points, spin-polarised): 16 s on 16 vCPUs (AMD EPYC).", "PBEsol+U relaxation (24 atoms, 32 k-points, spin-polarised, 5 steps): 12 s on 16 vCPUs (AMD EPYC).", "PBEsol+U single point with band energies, 3 runs (24 atoms, 144 k-points, spin-polarised): from 26 s (bands at 17 k-points) to 42 s (bands at 88 k-points) on 16 vCPUs (AMD EPYC), summing to 94 s.", "PBEsol+U DFPT Γ-point phonons, permittivity and Born charges with their ground state (24 atoms, 63 k-points, further k-points of its own for the field's response, spin-polarised): 3.3 min on 16 vCPUs (AMD EPYC).", "PBEsol+U single point with Berry-phase polarisation, 7 runs (24 atoms, 75 k-points, spin-polarised): 15 to 24 s each on 16 vCPUs (AMD EPYC), summing to 2.3 min.", "PBEsol+U single point with Berry-phase polarisation, 2 runs (24 atoms, 75 k-points, spin-polarised): 56 to 57 s each on 4 vCPUs (AMD EPYC).", "Together these used 16 vCPU-hours."]}}